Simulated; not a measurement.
{"material": "amorphous SiO₂/largely crystalline HfO₂ with an oxide layer of 75% Zr and 25% Ce", "family": "dipole layers between amorphous silica and largely crystalline hafnia", "design": {"dopant": "Ce", "codopant": "Zr", "share": 75}, "added_cations_1e14_per_cm2": {"Ce": 1.81, "Zr": 5.44}, "method": "Learned potentials made this structure. NEP89 quenched the two films, and PET-MAD relaxed them, and then, with every mass set to 25 u, melted the middle of the stack at 5000 K, held it at 3200 K for 4.5 ps, cooled it to 1400 K in 9 ps and then to 100 K, and relaxed it. r²SCAN at 500 eV (PAW, Γ point, dipole correction) then relaxed it for up to 12 steps, towards 0.12 eV/Å. Atoms tagged 0 stayed where the potentials put them, and those tagged 2 moved as one body. The undoped stacks' and crystalline oxides' values were calculated beforehand in the DFT code, with the same PAW files. A threshold shift is the vacuum step of a blank, which is the same stack with a layer of HfO₂, less this stack's.", "check_against_measurements": "This method missed its check: for six elements, differences between mean shifts were 0.32 V off, where 0.25 was allowed and predicting no change gives 0.44. That supports a large change's direction, and not its size. The other quantities are unchecked. No measured shift was compared for Ce. No measured shift was compared for Zr.", "limits": "There is no silicon channel, gate metal or fixed charge, and the layer was put at the interface by hand. The potentials have no explicit long-range electrostatics. PET-MAD's energies favour large dipoles more than r²SCAN's do, so it probably exaggerates differences between layers. The slab's free faces can set its gap. The melt's height is fixed by an assumed volume for each oxide, which the added thickness mostly repeats.", "note": "This is one small glass. Its step scatters from glass to glass by 0.6 to 1.2 V, depending on the layer, so only the mean of many is a prediction. A state's shares are as the DFT code divides it among the atoms, and another division would give other shares.", "zero_of_the_shifts": "The blank only adds HfO₂ to HfO₂, which should shift nothing, yet its vacuum step lies 0.26 ± 0.05 V from that of the stack with no layer, for an unknown cause. So the zero of these shifts is unsure by about that much, and those from the blank were mostly more negative than the measured ones.", "threshold_shift_of_all_cells_V": {"mean": -0.289, "standard_error": 0.06, "cells": 124, "mean_from_the_stack_with_no_layer": -0.02}, "r2SCAN": {"vacuum_step_hafnia_less_silica_eV": -1.147, "slab_gap_eV": 1.204, "highest_filled_state_shares": {"O": 0.95, "Si": 0.0, "Hf": 0.05, "Zr": 0.0, "Ce": 0.0}, "lowest_empty_state_shares": {"O": 0.04, "Si": 0.0, "Hf": 0.0, "Zr": 0.0, "Ce": 0.95}, "threshold_shift_V": -0.397, "largest_force_left_eV_per_angstrom": 0.101, "dopants": {"Ce": {"effective_coordination_number": 6.4, "oxygen_bond_angstrom": 2.306, "share_of_its_oxygens_on_Si": 0.33, "share_of_its_oxygens_on_Hf": 0.6}, "Zr": {"effective_coordination_number": 6.06, "oxygen_bond_angstrom": 2.135, "share_of_its_oxygens_on_Si": 0.31, "share_of_its_oxygens_on_Hf": 0.72}}, "Si_O_Si_bridges": 40, "oxygens_on_one_Si": 16, "O_O_bonds": 0}, "structure_from_the_learned_potentials": {"cell_angstrom": [10.5, 10.5, 29.0], "elements": "O Si Si Si O O O Si O O O O O O O Si O O Si Si O O Si O O Si O O Si O Si O Si O Si O O O Si O O O O O Si Si O O O Si O O O O Si O O Si O O O O O Si O Si O Si Si Si O O O O O Hf O Hf O O Hf Hf Hf Hf Hf O O O Hf O O O O Hf O Hf O O O O O O O O O O O O O Hf O Hf Hf O Hf Hf O O O O Hf Hf O O O Hf O O Hf O Hf Hf Hf O O O Hf O O O O Hf O O Zr O Ce O O Ce O O O Zr O O Zr O O O O Zr Zr O Zr O O O", "tags": "111010100110101011000100100011101000011111101111011010101000010100111010111121111111212121222221221212221222122122211111211122211122221122122121111111111111111111111111", "positions_angstrom": [[0.902, 8.654, 10.039], [6.662, 9.648, 10.23], [1.291, 9.999, 10.821], [6.634, 8.382, 7.285], [7.052, 3.132, 10.608], [3.826, 2.789, 8.6], [7.575, 0.469, 10.357], [9.465, 2.589, 8.053], [0.504, 2.255, 7.589], [6.518, 5.481, 18.167], [4.756, 0.456, 12.96], [0.215, 10.23, 7.547], [7.078, 8.474, 11.282], [9.564, 5.928, 5.866], [6.224, 2.116, 14.546], [0.152, 10.073, 5.911], [10.378, 4.459, 11.716], [9.298, 2.299, 9.635], [8.408, 1.641, 5.616], [4.251, 2.934, 7.061], [5.741, 6.997, 7.287], [5.136, 10.07, 10.506], [5.97, 5.375, 7.208], [7.142, 5.053, 6.144], [6.987, 5.795, 10.974], [5.689, 0.572, 5.878], [8.088, 7.968, 6.742], [10.138, 7.206, 8.176], [1.474, 2.015, 14.703], [2.674, 3.053, 14.502], [6.334, 4.523, 10.224], [8.391, 1.663, 7.251], [3.66, 3.22, 10.175], [6.766, 9.087, 8.728], [2.854, 0.858, 5.924], [1.548, 0.157, 5.252], [4.211, 0.313, 5.208], [1.221, 0.742, 9.775], [0.091, 7.297, 9.696], [0.162, 5.438, 14.706], [4.77, 4.334, 10.59], [9.663, 10.39, 14.56], [1.873, 5.916, 12.498], [4.683, 4.481, 6.761], [7.887, 7.082, 11.425], [4.132, 0.354, 11.484], [3.665, 7.663, 14.252], [8.585, 1.875, 12.282], [3.076, 2.492, 5.999], [8.147, 1.939, 10.735], [1.075, 6.062, 9.987], [6.43, 4.784, 8.644], [9.227, 7.215, 10.54], [9.149, 4.119, 7.657], [4.524, 6.615, 15.189], [2.651, 0.53, 7.534], [2.765, 9.98, 11.476], [9.586, 7.378, 6.643], [9.504, 0.503, 5.218], [8.792, 3.213, 5.218], [6.974, 1.133, 5.028], [2.25, 3.865, 10.628], [6.045, 9.573, 6.373], [5.552, 0.635, 14.336], [5.433, 1.809, 6.915], [8.686, 4.574, 6.163], [1.7, 0.489, 14.166], [0.456, 10.011, 13.672], [1.316, 5.047, 11.226], [1.196, 0.878, 8.168], [10.482, 2.571, 14.339], [10.424, 8.464, 5.746], [8.418, 2.693, 20.306], [6.454, 0.3, 17.739], [3.253, 8.17, 18.244], [6.753, 4.1, 19.865], [10.177, 1.239, 22.157], [3.132, 4.105, 19.905], [4.932, 7.898, 20.301], [7.024, 10.352, 14.346], [4.955, 1.55, 18.48], [10.199, 3.77, 19.914], [8.321, 6.71, 18.389], [6.742, 9.295, 19.928], [6.677, 5.018, 23.546], [1.581, 10.497, 19.805], [4.929, 8.97, 23.91], [1.279, 5.134, 19.774], [4.929, 7.602, 22.44], [1.418, 2.166, 16.362], [3.173, 3.767, 21.96], [6.677, 6.486, 22.151], [10.181, 3.767, 21.963], [10.177, 5.016, 23.548], [3.175, 1.238, 22.154], [9.364, 5.056, 13.277], [4.924, 3.72, 23.91], [1.43, 8.966, 23.912], [5.82, 5.706, 14.968], [10.176, 6.486, 22.155], [4.949, 10.474, 19.887], [1.429, 3.72, 23.922], [1.426, 0.909, 23.972], [8.427, 0.913, 23.971], [1.801, 7.701, 20.199], [8.424, 6.164, 23.969], [6.684, 3.765, 21.962], [4.928, 0.911, 23.964], [1.102, 4.703, 17.141], [4.928, 2.352, 22.439], [6.685, 9.015, 21.957], [1.52, 1.268, 18.362], [1.426, 7.601, 22.437], [1.426, 6.163, 23.97], [8.428, 7.603, 22.438], [1.589, 6.709, 18.448], [8.168, 0.094, 19.861], [8.272, 3.852, 14.365], [3.42, 0.279, 17.829], [8.705, 4.962, 16.954], [10.177, 10.263, 23.543], [3.144, 9.346, 19.934], [8.938, 10.077, 17.208], [10.191, 2.398, 18.318], [3.179, 6.487, 22.155], [6.68, 10.266, 23.542], [10.179, 9.016, 21.956], [10.221, 7.443, 18.051], [10.249, 8.746, 16.39], [8.114, 7.697, 20.199], [1.426, 2.354, 22.446], [8.429, 2.356, 22.444], [3.176, 10.263, 23.542], [8.432, 3.721, 23.921], [8.637, 5.127, 19.662], [1.437, 2.634, 20.309], [3.176, 5.015, 23.546], [6.681, 1.237, 22.152], [8.424, 7.706, 16.226], [4.929, 6.163, 23.972], [8.431, 8.97, 23.913], [1.816, 6.701, 14.314], [3.176, 9.015, 21.955], [4.921, 2.677, 20.211], [10.07, 3.797, 16.203], [4.699, 10.334, 15.488], [6.918, 9.158, 16.29], [3.25, 5.556, 15.382], [8.386, 6.721, 12.919], [6.696, 3.973, 16.103], [1.662, 7.578, 16.349], [4.802, 3.085, 16.731], [3.339, 5.456, 18.179], [8.333, 1.281, 18.33], [6.644, 8.07, 18.247], [0.726, 8.49, 14.211], [4.939, 6.708, 18.666], [3.018, 2.729, 18.384], [4.936, 5.185, 20.12], [6.772, 2.751, 18.344], [1.216, 10.056, 16.967], [2.91, 3.805, 16.45], [3.116, 9.242, 16.46], [4.834, 7.604, 16.466], [8.397, 1.604, 14.251], [3.855, 1.854, 10.998], [8.488, 2.239, 16.278], [0.264, 10.16, 12.079]]}, "structure_after_r2SCAN": {"cell_angstrom": [10.5, 10.5, 29.0], "elements": "O Si Si Si O O O Si O O O O O O O Si O O Si Si O O Si O O Si O O Si O Si O Si O Si O O O Si O O O O O Si Si O O O Si O O O O Si O O Si O O O O O Si O Si O Si Si Si O O O O O Hf O Hf O O Hf Hf Hf Hf Hf O O O Hf O O O O Hf O Hf O O O O O O O O O O O O O Hf O Hf Hf O Hf Hf O O O O Hf Hf O O O Hf O O Hf O Hf Hf Hf O O O Hf O O O O Hf O O Zr O Ce O O Ce O O O Zr O O Zr O O O O Zr Zr O Zr O O O", "tags": "111010100110101011000100100011101000011111101111011010101000010100111010111121111111212121222221221212221222122122211111211122211122221122122121111111111111111111111111", "positions_angstrom": [[0.992, 8.607, 9.994], [6.688, 9.636, 10.23], [1.326, 9.958, 10.79], [6.634, 8.382, 7.285], [7.087, 3.151, 10.63], [3.826, 2.789, 8.6], [7.571, 0.478, 10.341], [9.465, 2.589, 8.053], [0.504, 2.255, 7.589], [6.615, 5.326, 18.137], [4.796, 0.418, 12.943], [0.215, 10.23, 7.547], [7.138, 8.475, 11.289], [9.564, 5.928, 5.866], [6.308, 1.986, 14.546], [0.152, 10.073, 5.911], [10.385, 4.4, 11.687], [9.308, 2.294, 9.63], [8.408, 1.641, 5.616], [4.251, 2.934, 7.061], [5.741, 6.997, 7.287], [5.156, 10.025, 10.506], [5.97, 5.375, 7.208], [7.142, 5.053, 6.144], [7.01, 5.816, 10.943], [5.689, 0.572, 5.878], [8.088, 7.968, 6.742], [10.138, 7.206, 8.176], [1.545, 1.917, 14.657], [2.728, 2.974, 14.448], [6.351, 4.528, 10.224], [8.391, 1.663, 7.251], [3.69, 3.202, 10.175], [6.766, 9.087, 8.728], [2.854, 0.858, 5.924], [1.548, 0.157, 5.252], [4.211, 0.313, 5.208], [1.223, 0.721, 9.773], [0.13, 7.275, 9.68], [0.215, 5.342, 14.677], [4.79, 4.324, 10.597], [9.715, 10.286, 14.516], [1.893, 5.848, 12.454], [4.683, 4.481, 6.761], [7.936, 7.071, 11.422], [4.163, 0.332, 11.47], [3.734, 7.548, 14.224], [8.628, 1.834, 12.264], [3.076, 2.492, 5.999], [8.162, 1.935, 10.727], [1.076, 6.009, 9.957], [6.43, 4.784, 8.644], [9.288, 7.231, 10.563], [9.149, 4.119, 7.657], [4.589, 6.486, 15.147], [2.651, 0.53, 7.534], [2.792, 9.974, 11.457], [9.586, 7.378, 6.643], [9.504, 0.503, 5.218], [8.792, 3.213, 5.218], [6.974, 1.133, 5.028], [2.262, 3.812, 10.609], [6.045, 9.573, 6.373], [5.621, 0.515, 14.305], [5.433, 1.809, 6.915], [8.686, 4.574, 6.163], [1.75, 0.4, 14.103], [0.508, 9.908, 13.636], [1.318, 4.99, 11.188], [1.196, 0.878, 8.168], [10.544, 2.475, 14.322], [10.424, 8.464, 5.746], [8.521, 2.517, 20.252], [6.539, 0.189, 17.629], [3.344, 8.008, 18.204], [6.861, 3.939, 19.826], [10.283, 1.042, 22.115], [3.23, 3.937, 19.869], [5.033, 7.718, 20.26], [7.088, 10.232, 14.278], [5.043, 1.394, 18.434], [10.304, 3.599, 19.88], [8.416, 6.558, 18.341], [6.836, 9.11, 19.896], [6.783, 4.821, 23.503], [1.709, 10.33, 19.745], [5.034, 8.773, 23.868], [1.376, 4.956, 19.722], [5.034, 7.405, 22.397], [1.518, 2.041, 16.317], [3.279, 3.571, 21.917], [6.783, 6.289, 22.109], [10.286, 3.57, 21.92], [10.282, 4.82, 23.506], [3.281, 1.042, 22.112], [9.397, 4.974, 13.265], [5.03, 3.524, 23.868], [1.536, 8.77, 23.869], [5.885, 5.57, 14.94], [10.282, 6.29, 22.113], [5.061, 10.296, 19.812], [1.535, 3.523, 23.88], [1.532, 0.713, 23.93], [8.533, 0.716, 23.929], [1.907, 7.52, 20.159], [8.529, 5.968, 23.927], [6.79, 3.569, 21.92], [5.034, 0.714, 23.922], [1.187, 4.574, 17.103], [5.033, 2.155, 22.396], [6.79, 8.818, 21.914], [1.619, 1.108, 18.311], [1.532, 7.405, 22.394], [1.532, 5.966, 23.927], [8.534, 7.407, 22.395], [1.679, 6.544, 18.407], [8.235, -0.073, 19.779], [8.322, 3.747, 14.337], [3.521, 0.133, 17.76], [8.779, 4.839, 16.895], [10.283, 10.067, 23.5], [3.25, 9.17, 19.901], [9.019, 9.949, 17.141], [10.287, 2.248, 18.259], [3.285, 6.29, 22.113], [6.785, 10.07, 23.499], [10.285, 8.819, 21.913], [10.315, 7.294, 18.02], [10.337, 8.609, 16.367], [8.21, 7.515, 20.15], [1.532, 2.158, 22.404], [8.535, 2.159, 22.402], [3.282, 10.066, 23.499], [8.538, 3.524, 23.878], [8.745, 4.949, 19.59], [1.534, 2.457, 20.262], [3.282, 4.819, 23.504], [6.786, 1.041, 22.109], [8.522, 7.583, 16.176], [5.035, 5.967, 23.93], [8.536, 8.773, 23.87], [1.873, 6.592, 14.282], [3.282, 8.818, 21.912], [5.015, 2.495, 20.171], [10.148, 3.668, 16.17], [4.782, 10.185, 15.44], [7.0, 9.029, 16.237], [3.31, 5.442, 15.35], [8.429, 6.65, 12.908], [6.778, 3.838, 16.063], [1.741, 7.451, 16.308], [4.882, 2.972, 16.669], [3.432, 5.29, 18.14], [8.416, 1.147, 18.277], [6.74, 7.921, 18.192], [0.807, 8.392, 14.178], [5.035, 6.539, 18.621], [3.117, 2.573, 18.344], [5.035, 5.017, 20.076], [6.851, 2.612, 18.303], [1.304, 9.919, 16.925], [2.992, 3.678, 16.414], [3.204, 9.089, 16.426], [4.918, 7.47, 16.425], [8.456, 1.488, 14.215], [3.911, 1.835, 10.987], [8.567, 2.124, 16.238], [0.291, 10.049, 12.046]]}, "run_times": ["melt and quench of 2 cells with the learned potential PET-MAD, 64 runs (168 atoms): 2,177 to 7,781 s each on 4 vCPUs (AMD EPYC, Intel Xeon).", "r²SCAN relaxation, 128 runs (168 atoms): 385 to 3,536 s each on 16 vCPUs (AMD EPYC, Intel Xeon).", "HSE06 single point, 4 runs (168 atoms): 550 to 2,776 s each on 16 vCPUs (AMD EPYC, Intel Xeon)."]}